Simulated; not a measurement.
{"formula": "Cs3Np2Br9", "space_group": "R-3c", "property": "magnetic ground state among collinear orders", "method": {"name": "r²SCAN+U (U = 1 eV on Np)", "program": "dft", "known_error": "Our tests don't give its error for the magnetic order of a compound of Np or Pu, and it can choose the wrong order, or give one to a crystal that really has none."}, "notes": ["The moments are spins alone, and a site's is that within a sphere whose radius is about 0.4 of its atom's shortest bond.", "The values with spin–orbit coupling rest on a further run, with no atom moved and the spins started along c. All the others leave it out. A small change in an actinide's spin doesn't show that the coupling matters little.", "The moments on neptunium are the spins alone, without the orbital moment, which opposes the spin and is usually as large or larger. The real moments on neptunium, and their order, may be quite different, or they may vanish."], "caution": "Some of these results are doubtful; see the notes after them.", "values": {"magnetic_order": "antiferromagnetic", "kind_of_order_is_decided_in_this_method": true, "net_moment_μB_per_formula_unit": 0.0, "site_moments_μB": {"Np": [3.73, -3.73]}, "with_spin_orbit": {"sizes_of_spin_moments_μB": {"Np": 3.6}}, "without_it_on_the_same_k_points": {"sizes_of_spin_moments_μB": {"Np": 3.73}}, "list_of_orders": [{"order": "the ground state's order (spins opposed in all of the Np–Np pairs at 4.07 Å, all at 5.78 Å and all at 8.11 Å)", "energy_meV_per_magnetic_atom": -3.9}, {"order": "spins opposed in all of the Np–Np pairs at 4.07 Å, all at 5.78 Å and 1/3 at 8.11 Å", "energy_meV_per_magnetic_atom": -3.9}, {"order": "spins opposed in all of the Np–Np pairs at 4.07 Å, none at 5.78 Å and none at 8.11 Å", "energy_meV_per_magnetic_atom": -3.9}, {"order": "spins opposed in all of the Np–Np pairs at 4.07 Å, none at 5.78 Å and 2/3 at 8.11 Å", "energy_meV_per_magnetic_atom": -3.8}, {"order": "parallel spins", "energy_meV_per_magnetic_atom": 0}]}, "structure": {"cell": {"a": 13.986, "c": 19.688}, "sites": [["Cs", "18e", 0.3351, 0, 0.25], ["Np", "12c", 0, 0, 0.1468], ["Br", "18e", 0.8424, 0, 0.25], ["Br", "36f", 0.0097, 0.1848, 0.4171]], "relaxed_in": "r²SCAN+U (U = 1 eV on Np)", "starting_structure": "a calculated one from the Alexandria database"}, "ground_state": {"method": "r²SCAN+U", "program": "dft", "energy_above_hull_meV_per_atom": 14}, "notes_on_the_results": {"notes": ["By their coarse meshes of k-points, the list's energies can be several meV off.", "Spins are opposed in all of the Np–Np pairs at 4.07 Å and in all at 5.78 Å. The spins form alternating (012) layers, 3.1 to 4.5 Å apart.", "This is the lowest state found from 11 collinear starts. The list's distances and energies, per Np, are from rougher runs with fewer k-points, on the structure relaxed from parallel spins. With the two compared states relaxed and with the full k-points, this state lies 3.9 meV per Np below parallel spins. The list leaves out further states, from −2.0 up.", "The electrons with a U may settle in several states, and this is the lowest that a search found in this cell."]}}